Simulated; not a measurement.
{"formula": "YSc2Zn", "space_group": "Immm", "property": "electric field gradients and quadrupole couplings", "method": {"name": "r²SCAN", "program": "dft", "known_error": "In our tests on 74 crystals, 83 quadrupole couplings of various elements lay typically 10% from the measured ones, and within 25% four times in five, though small ones can be far off."}, "notes": ["The gradients are for atoms at rest. Vzz is the tensor's principal value of largest size. A coupling is the size of eQVzz/h, for the isotope's tabulated quadrupole moment Q (Stone, IAEA, INDC(NDS)-0833, 2021)."], "caution": "Some of these results are doubtful; see the notes after them.", "structure": {"cell": {"a": 3.485, "b": 5.057, "c": 10.795}, "sites": [["Y", "2a", 0, 0, 0], ["Sc", "4j", 0.5, 0, 0.2874], ["Zn", "2c", 0.5, 0.5, 0]], "relaxed_in": "r²SCAN", "starting_structure": "a calculated one from the Alexandria database"}, "values": {"sites": {"Y": {"Vzz_1e21_V_per_m2": 4.87, "asymmetry": 0.69}, "Sc": {"Vzz_1e21_V_per_m2": 3.26, "asymmetry": 0.14, "Vzz_axis": "along b", "isotope": "45Sc", "quadrupole_coupling_size_MHz": 17.4, "highest_NQR_line_MHz": 3.71}, "Zn": {"Vzz_1e21_V_per_m2": -0.17, "asymmetry": 0.06, "isotope": "67Zn", "quadrupole_coupling_size_MHz": 0.498, "highest_NQR_line_MHz": 0.149}}}, "ground_state": {"method": "r²SCAN", "program": "dft", "energy_above_hull_meV_per_atom": 48, "magnetic_order": "none"}, "notes_on_the_results": {"notes": ["At Y and Zn, a coarser mesh of k-points may change the gradient by up to a quarter, or by 0.04 × 10²¹ V/m² where it is small."]}, "run_times": {"this_property": ["r²SCAN single point with electric field gradients, 2 runs (4 atoms): 13 s (4,096 k-points) and 27 s (11,664 k-points) on 16 vCPUs (AMD EPYC)."]}}